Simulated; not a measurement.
{"formula": "Ca7Pd2Au2", "space_group": "Imm2", "property": "relaxed structure and formation energy", "method": {"name": "r²SCAN", "program": "dft", "known_error": "On alloys and other crystals with few anions or none in our tests, it missed measured formation enthalpies by 0.05 eV per atom and volumes by 1.5% on average. Its competing phases and elements may have used any of our builds. Put on one zero, their energies agreed within 0.13 meV per atom in nine of ten, but about one magnetic run in fifty ended in another state."}, "notes": ["A learned potential took the relaxation's first steps, and DFT finished it. No distortion of lower symmetry was looked for, except any that an order of spins or orbitals brings, so the crystal may be unstable against one.", "The values with spin–orbit coupling rest on a further run, with no atom moved. All the others leave it out.", "The hull is built from a list of measured and predicted phases of these elements, in the same method. Most of those were relaxed by a learned potential and then loosely by DFT, which in a few left the potential's cell as it was.", "In our tests the cohesive energies of 22 transition metals missed by 0.4 eV per atom on average, and a compound carries its elements' errors in proportion.", "The states at the Fermi level are averaged over about 0.1 eV.", "A label such as Ca1 counts that element's sites, in the structure's order.", "The formation energy is relative to fcc Ca, fcc Pd (ferromagnetic in r²SCAN, unlike the real metal; the moments lower that metal by about 10 meV per Pd atom) and fcc Au.", "Our list of phases has no other structure of this formula, so none was compared."], "structure": {"cell": {"a": 4.178, "b": 15.376, "c": 9.5}, "sites": [["Ca", "2a", 0, 0, 0], ["Ca", "4d", 0, 0.1157, 0.4067], ["Ca", "4d", 0, 0.3149, 0.617], ["Ca", "4d", 0, 0.3632, 0.2397], ["Pd", "4d", 0, 0.237, 0.9169], ["Au", "2a", 0, 0, 0.6709], ["Au", "2b", 0, 0.5, 0.7343]], "relaxed_in": "r²SCAN", "before_relaxation": {"source": "a calculated one from the Alexandria database", "space_group": "Imm2", "cell": {"a": 4.222, "b": 15.417, "c": 9.498}, "sites": [["Ca", "2a", 0, 0, 0], ["Ca", "4d", 0, 0.1164, 0.4067], ["Ca", "4d", 0, 0.3153, 0.6177], ["Ca", "4d", 0, 0.362, 0.239], ["Pd", "4d", 0, 0.2372, 0.9173], ["Au", "2a", 0, 0, 0.6712], ["Au", "2b", 0, 0.5, 0.7361]]}}, "values": {"formation_energy_eV_per_atom": -0.619, "energy_above_hull_meV_per_atom": 19, "cohesive_energy_eV_per_atom": 3.31, "band_gap_eV": 0.0, "states_at_fermi_level_per_eV_per_atom": 0.45, "unenhanced_sommerfeld_coefficient_mJ_per_K2_per_mol_of_atoms": 1.07, "density_g_per_cm3": 4.83, "volume_Å3_per_atom": 27.74, "magnetic_order": "none", "formation_energy_with_spin_orbit_eV_per_atom": -0.621, "band_gap_with_spin_orbit_eV": 0.0, "states_at_fermi_level_with_spin_orbit_per_eV_per_atom": 0.46, "dimensions_of_bonding": 3, "is_polar": true, "nearest_neighbours_Å": {"Ca–Pd": 2.94, "Ca–Au": 3.04}, "neighbours": {"Ca1": "3 Au (2 at 3.05 and 1 at 3.13 Å), 8 Ca (4 at 3.70 and 4 at 3.86 Å) and 2 Pd at 3.73 Å", "Ca2": "3 Au (1 at 3.08 and 2 at 3.19 Å), 2 Pd at 3.08 Å and 6 Ca at 3.56 to 3.81 Å", "Ca3": "3 Pd (2 at 2.94 and 1 at 3.09 Å), 1 Au at 3.06 Å and 8 Ca at 3.62 to 3.70 Å", "Ca4": "2 Au at 3.04 Å, 3 Pd (2 at 3.09 and 1 at 3.63 Å) and 7 Ca at 3.64 to 3.86 Å", "Pd": "9 Ca (7 at 2.94 to 3.09 and 2 at 3.63 to 3.73 Å)", "Au1": "7 Ca (4 at 3.04, 2 at 3.08 and 1 at 3.13 Å)", "Au2": "8 Ca (2 at 3.05, 2 at 3.06 and 4 at 3.19 Å)"}, "lowest_mixture_of_other_formulas": [{"formula": "Ca5Pd2Au", "space_group": "I4/mcm", "share_of_atoms": 0.727, "formation_energy_eV_per_atom": -0.635, "structure_is_from": "Alexandria"}, {"formula": "Ca5Au3", "space_group": "I4/mcm", "share_of_atoms": 0.145, "formation_energy_eV_per_atom": -0.71, "structure_is_from": "the Materials Project"}, {"formula": "Ca5Au2", "space_group": "C2/c", "share_of_atoms": 0.127, "formation_energy_eV_per_atom": -0.573, "structure_is_from": "the Materials Project"}], "energy_above_that_mixture_meV_per_atom": 19}, "notes_on_the_results": {"notes": ["The relaxed crystal is itself among the listed phases, one from Alexandria.", "No lower state came from starting with parallel spins."]}, "run_times": {"relaxation_and_ground_state": ["The learned potential PET-MAD, first guess at the structure, which DFT may not use (11 atoms): 19 s on 4 vCPUs (AMD EPYC).", "r²SCAN single point, 5 runs (11 atoms): from 21 s (135 k-points, light settings) to 45 s (135 k-points, spin-polarised, light settings) on 4 vCPUs (AMD EPYC), summing to 3.1 min.", "r²SCAN relaxation (11 atoms, 135 k-points, 4 steps): 13 s on 16 vCPUs (AMD EPYC).", "r²SCAN single point with band energies (11 atoms, 192 k-points, bands at 160 k-points): 34 s on 16 vCPUs (AMD EPYC).", "r²SCAN single point with density of states (11 atoms, 81 k-points, 648-point k-mesh for the density of states): 21 s on 16 vCPUs (AMD EPYC).", "r²SCAN+SOC single point with density of states (11 atoms, 81 k-points, 648-point k-mesh for the density of states): 80 s on 16 vCPUs (AMD EPYC).", "Together these used 53 vCPU-minutes."]}}